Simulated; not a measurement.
{"formula": "Mg14CrCu", "space_group": "Amm2", "property": "orbital make-up of the electronic states", "method": {"name": "r²SCAN, with Löwdin's projections of the states", "program": "our DFT code", "known_error": "In our tests on 61 crystals, our DFT code and VASP agreed within 0.05 eV on a centre and 1 point on a share nine times in ten, but another choice of orbitals often changes a share by 10 to 60% of itself, and typically moves a centre by 0.1 eV, or by 0.3 for an early metal's d and 0.7 for a metal's p."}, "notes": ["Our DFT code projects the states on free atoms' orbitals, made orthogonal by Löwdin's method, and our own script averages over energy, so counts and shares are approximate.", "A shell's centre is the mean energy of the middle 80% of its filled states, over all its element's atoms, and its marks are the means around their 10% and 90% points. Its count includes its share of the bonds, so a formally empty shell has one too.", "Energies are from the Fermi level, and states are counted down to −12 eV, or −17 for Cr 3d. A shell may have gaps between its marks, so its centre is a mean and needn't be a level. Weight in a distant band can pull a mark far out, and the centre too.", "Densities of states are of both spins, and are converged to about 5%, except beside narrow peaks and in dips. Those at the Fermi level are averaged over about 0.1 eV, so beside a steep edge they take in its tail.", "The remaining notes are on the crystal's structure and ground state.", "r²SCAN puts the magnetic metals Cr, Fe and Co too low in energy beside many of their compounds, so one that has been made can seem unstable, most of all where that element is among its competing phases.", "r²SCAN can give a metal moments that are too large, or that the real one lacks, and can choose the wrong order."], "caution": "Some of these results are doubtful; see the notes after them.", "structure": {"cell": {"a": 9.962, "b": 6.28, "c": 10.769}, "sites": [["Mg", "2a", 0, 0, 0], ["Mg", "2a", 0, 0, 0.4986], ["Mg", "4c", 0.25, 0, 0.6666], ["Mg", "4c", 0.2569, 0, 0.1663], ["Mg", "4d", 0, 0.2489, 0.2521], ["Mg", "4e", 0.5, 0.2475, 0.7434], ["Mg", "8f", 0.2674, 0.2459, 0.9224], ["Cr", "2b", 0.5, 0, 0.5007], ["Cu", "2b", 0.5, 0, 0.0034]], "relaxed_in": "r²SCAN", "starting_structure": "a calculated one from the Alexandria database"}, "values": {"filled_shells": {"Cr 3d": {"electrons_per_atom": 5.2, "centre_eV": -1.94, "lower_mark_eV": -3.0, "upper_mark_eV": -1.0}, "Cu 3d": {"electrons_per_atom": 9.8, "centre_eV": -2.86, "lower_mark_eV": -3.2, "upper_mark_eV": -2.3}}, "states_at_the_fermi_level_per_eV_per_atom": 0.33, "mean_states_per_eV_per_atom_in_ranges_from_the_fermi_level": {"−1.5 to 0 eV": 0.4, "−0.3 to 0 eV": 0.31, "0 to 0.3 eV": 0.35, "0 to 1.5 eV": 0.42}, "shares_at_the_fermi_level_percent": {"Cr 3d": 6, "Cu 3d": 1, "the rest": 93}, "states_at_the_fermi_level_per_eV_per_atom_of_its_element": {"Cr 3d": 0.32, "Cu 3d": 0.052}}, "ground_state": {"method": "r²SCAN", "program": "our DFT code", "energy_above_hull_meV_per_atom": 74, "magnetic_order": "antiferromagnetic"}, "notes_on_the_results": {"notes": ["Within 1.5 eV of the Fermi level the density of states, per eV and atom and averaged over about 0.1 eV, is highest (0.49) at the lower end of that range. Within 1.5 eV of the Fermi level it is lowest (0.30) at −0.25 eV.", "The rest of the states lies in shells that aren't named, such as most elements' outer s, or in no orbital, as between the atoms. At the Fermi level it is so large that the named shells are a poor description. Most metals' empty p shells aren't projected on, so their neighbours' counts and shares take in part of that weight.", "The remaining notes are on the crystal's structure and ground state.", "A non-collinear magnetic order, of which none was calculated, is likely to be lower.", "In its magnetic order, a distortion shifts atoms by up to 0.01 Å, which is averaged out in the structure that is given."]}, "run_times": {"this_property": ["Our DFT code, r²SCAN single point with density of states (32 atoms, 6×6×6 k-mesh, 11×11×11 k-mesh for the density of states, spin-polarised): 21 min on 16 vCPUs (Intel Xeon)."]}}